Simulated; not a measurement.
{"formula": "CaGeN2", "space_group": "I-42d", "property": "pair of antisites", "of": {"defect": "Ca and Ge on each other's sites", "charge": 0}, "method": {"name": "r²SCAN supercell, relaxed in a fixed cell", "program": "dft", "known_error": "It wasn't checked against measurement; in our tests larger cells changed it by up to 0.52 eV, and may change it by more where the two atoms aren't neighbours or leave their sites."}, "notes": ["Two nearby atoms of unlike elements, from among Ca and Ge, were exchanged in a supercell of 64 atoms that repeats every 10.5 Å, and all atoms were relaxed in the fixed cell.", "Only the neutral defect was calculated, though in a crystal with a gap a charged one may cost less.", "The remaining notes are on the crystal's structure and ground state.", "A real form can lie above another if it is made at high pressure or temperature. DFT can also misrank two forms, as r²SCAN puts rutile above anatase, and hcp Co above bcc.", "The gap in r²SCAN is typically 20 to 30% too narrow, by our tests."], "caution": "The crystal's structure or ground state is in some doubt; see the notes after the results.", "structure": {"cell": {"a": 5.419, "c": 7.157}, "sites": [["Ca", "4a", 0, 0, 0], ["Ge", "4b", 0, 0, 0.5], ["N", "8d", 0.3295, 0.25, 0.125]], "relaxed_in": "r²SCAN", "starting_structure": "a calculated one from the Materials Project"}, "values": {"energy_to_exchange_two_nearby_atoms_eV": 6.37}, "ground_state": {"method": "r²SCAN", "program": "dft", "energy_above_hull_meV_per_atom": 7, "magnetic_order": "none"}, "notes_on_the_results": {"notes": ["The cheapest pair is Ca–Ge (3.58 Å), whose exchange takes 6.37 eV.", "The mean distance to the atoms that were nearest to each site goes from 2.41 to 1.99 Å with Ge on Ca's site (4 N, which end at 1.83 to 2.15 Å) and from 1.87 to 2.30 Å with Ca on Ge's site (4 N). The distances that shorten by 0.4 Å or more, to under 3.6 Å, are 2 Ge–N from 2.41 to 1.83 Å, 2 Ge–N from 3.50 to 2.02 Å, 8 Ca–N from 3.15 to 2.68 Å, 2 Ca–Ge from 3.83 to 3.22 Å, 2 Ge–Ge from 3.25 to 2.71 Å, 6 N–N from 3.64 to 3.04 Å and 5 more, which may include new bonds. In all, 2 Ge and 2 N move by 0.7 to 0.8 Å.", "The crystal's gap in r²SCAN is 3.35 eV, and the swap leaves 2.0 empty states in it, about 2.5 eV above the valence band (from 2.1 to 2.6 eV in this cell). Its filled levels lie up to about 0.2 eV above the valence band.", "A learned potential (PET-OMat) finds the crystal itself ready to distort, which may be its own error, so DFT started from the undistorted crystal. Other minima weren't looked for, and one may be lower. Also relaxed: Ca–Ge (3.25 Å), 0.03 eV higher.", "The remaining notes are on the crystal's structure and ground state.", "The crystal lies 7 meV per atom above another structure of this formula, one from our own calculations in space group Pca2_1."]}, "run_times": {"this_property": ["The learned potential PET-OMat, relaxations of a supercell with an antisite pair (64 atoms, 2 defect positions): 32 s on 16 vCPUs (AMD EPYC).", "r²SCAN relaxation in a fixed cell, 3 runs (64 atoms, 2×2×2 k-mesh): from 26 s (8 steps) to 48 s (16 steps) on 16 vCPUs (AMD EPYC), summing to 1.9 min.", "r²SCAN single point, 6 runs (64 atoms): from 24 s (2×2×2 k-mesh, spin-polarised) to 37 s (3×3×3 k-mesh) on 16 vCPUs (AMD EPYC), summing to 2.9 min.", "r²SCAN single point, 2 runs (8 atoms): 6 s (6×6×6 k-mesh) and 6 s (4×4×4 k-mesh) on 4 vCPUs (Intel Xeon).", "Together these used 87 vCPU-minutes.", "Its runs, timed or not, include those on the perfect crystal."]}}